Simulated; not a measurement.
{"fragment": "CHCCHCHC", "formula": "C5H3", "face": "ε-TaN(10-11)", "about": "Part of a network of reactions for the thermal atomic layer deposition of TaN on itself. The slab was cut from the crystal at rev-vdW-DF2's lattice (a = 5.210, c = 2.913 Å), and is 9.2 Å thick, with its lowest 58% of atoms held and N outermost. In rev-vdW-DF2 it had the lowest surface energy of 12 endings with the film's own formula, of 4 low-index faces that aren't polar, each in its smallest cell. In rev-vdW-DF2's tests of this slab with Cl, CO and an adatom, a finer k-mesh than the energies' moved an energy of adsorption by up to 0.02 eV (0.7%), a wider cell (where the site was the same) by 0.006 eV (0.3%), and more held layers by 0.03 eV (1.1%), where the percentages are of those energies' mean size. Vibrations are taken on a rigid slab, so by the reduced mass the stretch of a bond to one of its N, other than H's, can be a quarter or more too low. The film is taken to be this form of the crystal, though it may grow in another, or be amorphous.", "method": "Plane-wave PAW DFT. rev-vdW-DF2 made the structures and vibrations, from starts that learned potentials proposed, and r²SCAN+rVV10, optB88-vdW and RPBE are single points on those structures. optB88-vdW is close kin to rev-vdW-DF2, so their agreement shows little, and RPBE has no dispersion, so it binds large fragments too weakly. A star marks what is adsorbed. Each fragment is alone in its cell on a clean face, where a film that grows is crowded and rough. Energies are electronic, with no zero-point energy unless they say so. The slab is Ta48N48, with its lowest 56 atoms held, in a cell of 1.12 nm² by 25 Å, with a dipole correction. Its k-mesh is 2×2 shifted for structures and 3×3 shifted for energies, which are extrapolated from a Gaussian smearing of 0.2 eV. Each energy had a search for lower electronic states. rev-vdW-DF2's also tested for a magnet, and the other methods have spin only where it found one. Free molecules and solids were relaxed in rev-vdW-DF2 too, in cells and meshes of their own, and each method has one cutoff for them and the slab. Atoms count as bonded within 1.22 times the sum of their covalent radii plus 0.1 Å, and hollows of different stacking aren't told apart. Wavenumbers are with the slab held still, so by the reduced mass the stretch of a bond to one of its atoms is too low, by up to about half where that atom is much the lighter.", "search": "The learned potential PET-MAD relaxed 112 starts, which were made by docking it at random sites. It then tried 96 changes to the lowest. Another learned potential relaxed 144 more starts. DFT relaxed 5 of the proposed structures.", "known_errors": ["Against 9 binding energies of H, O and small molecules on Ru, Rh and Ir, derived from measurements, the mean absolute error was 0.33 eV (29% of the mean size) in rev-vdW-DF2, 0.49 (43%) in r²SCAN+rVV10, 0.33 (29%) in optB88-vdW and 0.29 (25%) in RPBE. In rev-vdW-DF2, all of them were too strong. RPBE's error is mostly that of NH₃ and two alkanes, which it binds too weakly or not at all. In rev-vdW-DF2, 7 differences between them of over 0.2 eV (0.61 on average) were 25% off, and 100% had the right sign. So rev-vdW-DF2 missed our pass mark (0.2 eV and 25%, with differences under 50% off and 85% right in sign). Trends between faces are barely tested. No measured case had a halogen, a precursor or a large ligand, or was on Mo or a compound.", "A random 75 early fragments were searched again, about three times as hard and from another seed. In rev-vdW-DF2 that found a state over 0.1 eV lower (3% of a mean formation energy) in 6 of them, by at most 0.8 eV. The larger ones among them had had about 50 to 65 starts on PET-MAD, where later ones have 112."], "first_starts_that_became_something_else_on_PET-MAD": {"cyclo[C(CH)CCHCH]*": 4, "CHCCHCCH*": 2, "cyclo[CCHCCHCH]*": 2, "CHCCH* + CHC*": 1, "others": 4}, "formation_energy_eV": {"reaction": "5 CH4(g) → CHCCHCHC* + 8.5 H2(g)", "rev-vdW-DF2": 4.8, "r²SCAN+rVV10": 5.33, "optB88-vdW": 4.7, "RPBE": 6.39, "range": "1.69 eV, 32% of their mean size (0.63 eV without RPBE)", "signs": "agree"}, "in_rev-vdW-DF2": {"bonded": "C to 2 Ta; C to 1 Ta (×2); C to 3 Ta (×2)", "bonds_to_the_slab_Å": {"C1–Ta(s)": [2.13, 2.13], "C2–Ta(s)": [2.36], "C4–Ta(s)": [2.42], "C6–Ta(s)": [2.15, 2.45, 2.79], "C7–Ta(s)": [2.16, 2.53, 2.61]}, "own_bonds_Å": {"C1–C2": 1.41, "C2–H3": 1.1, "C2–C4": 1.45, "C4–H5": 1.1, "C4–C6": 1.44, "C6–C7": 1.46, "C7–H8": 1.11}, "bader_charge_e": -2.26, "bader_charges_e": {"C1": -0.81, "C2": -0.11, "H3": 0.04, "C4": -0.13, "H5": 0.04, "C6": -0.55, "C7": -0.77, "H8": 0.03}, "work_function_eV": {"clean": 4.28, "with_it": 4.28}, "d_band_centre_of_the_bonded_atoms_when_clean_eV": 0.92, "largest_move_of_a_slab_atom_Å": 0.26, "wavenumbers_cm-1": "171 199 270 306 337 383 437 478 508 552 707 736 806 894 923 1057 1081 1216 1258 1292 1377 2842 2950 2992", "poses_and_their_eV_above_it_on_the_structures_mesh": [["C to 2 Ta; C to 1 Ta (×2); C to 3 Ta (×2)", 0.0], ["C to 3 Ta; C to 1 Ta (×2)", 0.09], ["C to 1 N and 2 Ta; C to 2 Ta; C to 3 Ta", 0.27], ["C to 1 N and 2 Ta; C to 1 Ta (×2); C to 3 Ta; C to 2 Ta", 0.38], ["C to 3 Ta; C to 1 Ta; C to 1 N and 1 Ta; C to 2 Ta", 0.71]], "structure_Å": "C1 0.00 0.00 0.81; C2 0.44 0.92 1.78; H3 0.91 0.50 2.69; C4 0.67 2.35 1.70; H5 1.37 2.67 2.49; C6 0.39 3.37 0.73; C7 0.95 4.73 0.76; H8 1.32 5.06 1.76; Ta(s) -1.03 -1.10 -0.68; Ta(s) 1.06 1.34 -0.46; Ta(s) 2.35 3.92 -1.18; Ta(s) -1.06 3.98 -0.74; Ta(s) 1.04 6.49 -0.49"}, "run_times": ["a search for a fragment's poses with the learned potential PET-MAD (104 atoms): 677 s on 16 vCPUs (AMD EPYC).", "relaxations with a learned potential, and not DFT (104 atoms): 23 s on one shared H100.", "rev-vdW-DF2 relaxation of a slab, 6 runs (96 to 104 atoms): 72 to 518 s each on 16 vCPUs (AMD EPYC, Intel Xeon).", "rev-vdW-DF2 single point on a slab, with a search for lower electronic states, 4 runs (96 to 104 atoms): 51 to 1,861 s each on 16 vCPUs (AMD EPYC, Intel Xeon).", "r²SCAN+rVV10 single point on a slab, with a search for lower electronic states, 2 runs (96 to 104 atoms): 514 to 567 s each on 16 vCPUs (AMD EPYC, Intel Xeon).", "optB88-vdW single point on a slab, with a search for lower electronic states, 2 runs (96 to 104 atoms): 78 to 162 s each on 16 vCPUs (AMD EPYC, Intel Xeon).", "RPBE single point on a slab, with a search for lower electronic states, 2 runs (96 to 104 atoms): 72 to 153 s each on 16 vCPUs (AMD EPYC, Intel Xeon).", "rev-vdW-DF2 force constants of an adsorbate by finite differences in the DFT code, 2 runs (104 atoms): 849 to 1,419 s each on 16 vCPUs (Intel Xeon)."]}